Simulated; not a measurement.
{"formula": "GdFe2", "space_group": "Fd-3m", "property": "surface energy and work function", "of": {"face": "(1 1 1)", "terminations": ["Fe, with Gd at 0.53 Å beneath it as cut", "Gd, with 3 Fe at 1.60 Å beneath it as cut"]}, "method": {"name": "r²SCAN on a slab", "program": "dft", "known_error": "In our r²SCAN tests on four faces of Fe and Ni, work functions were 0.25 to 1.0 eV too low, and Fe's mean surface energy matched measurement; other magnets' are untested."}, "notes": ["The slab was started in the crystal's magnetic order, and no other was tried at the face.", "The surface stress is rough: in our test on one face of a metal, it went from 0.8 to 1.9 N/m with the mesh and the thickness.", "The moments are sizes, for each element's outermost atoms, however deep those lie. Each is within a sphere whose radius is about 0.4 of its atom's shortest bond, so a change in that bond at the face changes the value by that alone.", "The cut breaks 38.1 Gd–Fe (3.06 Å), 12.7 Fe–Fe (2.61 Å) and 12.7 Gd–Gd (3.20 Å) bonds per nm², for the two new faces together.", "The slab's two sides differ, so its energy and stress are their means, and any pair of numbers is in the order of the terminations.", "The slab is bare and stoichiometric. A learned potential (PET-OMat, with Tb for Gd) chose its cut and starting positions, from which r²SCAN relaxed it, with its middle held. A reconstruction may have been missed, and no other thickness was tried.", "The remaining notes are on the crystal's structure and ground state.", "r²SCAN puts the magnetic metals Cr, Fe and Co too low in energy beside many of their compounds, so one that has been made can seem unstable, most of all where that element is among its competing phases.", "r²SCAN can give a metal moments that are too large, or that the real one lacks, and can choose the wrong order."], "values": {"mean_surface_energy_J_per_m2": 1.53, "work_function_eV": [3.22, 2.37], "mean_tensile_surface_stress_averaged_over_directions_N_per_m": 2.5, "outer_atoms_move_out_from_slab_middle_A": [{"Fe": -0.32}, {"Gd": 0.08}], "moment_within_spheres_of_topmost_atoms_μB": [{"Fe": 2.78, "Gd": 7.44}, {"Fe": 2.82, "Gd": 7.59}], "their_moment_within_spheres_in_the_crystal_μB": [{"Fe": 2.64, "Gd": 7.62}, {"Fe": 2.64, "Gd": 7.62}]}, "structure": {"origin_choice": 2, "cell": {"a": 7.383}, "sites": [["Gd", "8a", 0.125, 0.125, 0.125], ["Fe", "16d", 0.5, 0.5, 0.5]], "relaxed_in": "r²SCAN", "starting_structure": "a calculated one from the Materials Project", "slab": {"atoms": 18, "thickness_A": 12.8, "surface_cell": {"a": 5.22, "b": 5.22, "gamma": 120.0}}}, "ground_state": {"method": "r²SCAN", "program": "dft", "energy_above_hull_meV_per_atom": 8, "magnetic_order": "ferrimagnetic"}, "notes_on_the_results": {"notes": ["Another cut of this face gives 1.49 J/m²."]}, "run_times": {"this_property": ["The learned potential PET-OMat, first guess at the structure, which DFT may not use (6 atoms): 7 s on 4 vCPUs (AMD EPYC).", "The learned potential PET-OMat, screening and relaxations of candidate slabs, 3 runs (at most 96 atoms): from 27 s (1 face) to 2.3 min (7 faces) on 16 vCPUs (AMD EPYC), summing to 3.3 min.", "r²SCAN relaxation in a fixed cell, 7 runs (spin-polarised, cell with vacuum): from 32 s (18 atoms, 49 k-points, 4 steps) to 3.1 min (48 atoms, 20 k-points, 5 steps) on 16 vCPUs (AMD EPYC), summing to 12 min.", "r²SCAN single point, 11 runs (spin-polarised): from 42 s (18 atoms, 121 k-points, cell with vacuum) to 5.0 min (48 atoms, 48 k-points, cell with vacuum) on 16 vCPUs, summing to 23 min.", "r²SCAN single point, 3 runs (6 atoms, spin-polarised): from 96 s (1,936 k-points) to 3.2 min (2,200 k-points) on 4 vCPUs (AMD EPYC), summing to 6.6 min.", "Together these used 11 vCPU-hours.", "These runs were for 7 cuts of its faces together."]}}